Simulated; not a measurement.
{"formula": "LiBeN", "space_group": "P2_1/c", "property": "band gap", "method": {"name": "HSE06, without phonons or spin–orbit coupling, but for the values that name the coupling", "program": "dft", "known_error": "In our tests on 150 semiconductors to which it gave 1 to 4 eV, HSE06 missed the measured gap by 0.3 eV on average, and was up to about 1 eV too narrow in ionic ones."}, "notes": ["HSE06's band edges were sought on its k-mesh, at points where the ground state's bands lie at or near their edges, and where its own levels pointed to a narrower gap. So a place that symmetry doesn't fix is usually taken from those bands, and is only rough.", "Coordinates of k are in the reciprocal axes of the conventional cell."], "caution": "The crystal's structure or ground state is in some doubt; see the notes after the results.", "values": {"band_gap_eV": 3.9, "gap_type": "indirect", "valence_top_at": "near k = (0.49, 0.11, −0.01)", "conduction_bottom_at": "Γ", "least_direct_gap_eV": 4.17, "least_direct_gap_at": "Γ", "band_gap_with_spin_orbit_eV": 3.9}, "structure": {"cell": {"a": 4.518, "b": 4.722, "c": 5.777, "beta": 125.09}, "sites": [["Li", "4e", 0.1763, 0.042, 0.4119], ["Be", "4e", 0.4189, 0.6073, 0.6071], ["N", "4e", 0.3482, 0.6958, 0.3001]], "relaxed_in": "r²SCAN", "starting_structure": "a measured one from the Crystallography Open Database"}, "ground_state": {"method": "r²SCAN", "program": "dft", "energy_above_hull_meV_per_atom": 0, "band_gap_eV": 3.25, "magnetic_order": "none"}, "notes_on_the_results": {"notes": ["Spin–orbit coupling doesn't change the gap in r²SCAN on this structure, and so is taken not to change HSE06's.", "The remaining notes are on the crystal's structure and ground state.", "Only estimates put some other structures of this formula higher, so one may still be lower. They rest partly on a stored DFT result in the DFT code's r²SCAN+rVV10, shifted by a fit to the scale of the DFT code's r²SCAN, and partly on structures that a learned potential relaxed, and DFT didn't."]}, "run_times": {"this_property": ["HSE06 single point with band energies (12 atoms, 48 k-points, bands at 3 k-points): 6 s on 16 vCPUs (AMD EPYC).", "r²SCAN+SOC single point with band energies (12 atoms, 90 k-points, with a search for the band edges over many further k-points): 6 s on 16 vCPUs (AMD EPYC).", "Together these used 3.2 vCPU-minutes.", "Of these, the runs added for a study of the band edges with spin–orbit coupling (methods run: r²SCAN+SOC) used 96 vCPU-seconds.", "A calculation may also rest on runs that weren't added for it."]}}